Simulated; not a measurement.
{"formula": "BaCuV2O7", "space_group": "Pnma", "property": "phonon spectrum", "method": {"name": "harmonic phonons by finite displacements in r²SCAN", "program": "The DFT code for the forces and phonopy 4.13 for the dynamical matrices, with our own scripts for the force constants, their interpolation and the sums", "known_error": "In our tests of r²SCAN on magnetic insulators, mostly with a U, the highest optical frequency at Γ, without any longitudinal shift, was typically 1% from the measured one and at worst 35% (17 crystals), and the entropy, which lacks the spins' part, up to 22% too low (4). Those tests had phonopy's usual interpolation, and not this one, which hasn't been tested against measurement. It's least sure for the softest sound waves, which it can make too stiff or too soft, and so for the displacements, above all in layers, chains or molecules."}, "notes": ["The force constants are from frozen waves at 8 distinct wavevectors, on a superlattice that is at least 10 Å across.", "The LO–TO splitting is from Born charges and ε∞ found by perturbation theory with PBEsol+U, on the crystal as relaxed in PBEsol+U, with a U of 7 eV on Cu and 2.4 eV on V, so the longitudinal modes and the highest frequency are less sure than the rest.", "The optical frequencies at Γ are without the shift of the longitudinal modes.", "The sums over the modes are given whether or not the crystal survives to each temperature, and leave out anharmonicity, thermal expansion and the spins' part.", "An instability between the calculated wavevectors could be missed, as could a weak one to a uniform strain.", "The Debye temperature is that of a Debye spectrum with the same mean frequency, and can lie far from the usual one, which rests on the sound waves.", "Wavevectors q are in the reciprocal axes of the conventional cell.", "The remaining notes are on the crystal's structure and ground state.", "r²SCAN can choose the wrong magnetic order, or give one to a crystal that really has none."], "caution": "The crystal's structure or ground state is in some doubt; see the notes after the results.", "values": {"has_imaginary_modes": false, "highest_frequency_cm-1": 1062, "optical_frequencies_at_gamma_cm-1": [37, 40, 43, 52, 65, 68, 77, 87, 95, 96, 97, 97, 98, 98, 99, 99, 101, 107, 115, 117, 117, 118, 118, 121, 121, 123, 126, 127, 130, 130, 131, 135, 142, 144, 151, 167, 168, 171, 171, 173, 175, 181, 183, 191, 191, 206, 216, 216, 221, 227, 228, 234, 235, 268, 269, 272, 272, 272, 273, 275, 276, 291, 291, 293, 293, 302, 308, 312, 317, 319, 323, 325, 328, 329, 342, 350, 358, 359, 361, 362, 363, 365, 365, 370, 374, 395, 400, 407, 411, 412, 417, 421, 421, 424, 434, 436, 437, 500, 502, 504, 508, 745, 746, 748, 748, 754, 754, 755, 756, 791, 793, 796, 798, 851, 852, 859, 860, 877, 884, 892, 897, 947, 950, 957, 963, 1014, 1015, 1017, 1056], "highest_longitudinal_frequency_at_gamma_cm-1": 1062, "frequencies_at_zone_boundary_cm-1": {"q = (1/2, 0, 0)": [21, 21, 22, 22, 56, 56, 58, 58, 63, 63, 81, 81, 96, 96, 97, 97, 99, 99, 110, 110, 111, 111, 116, 116, 120, 120, 120, 120, 124, 124, 126, 126, 131, 131, 147, 147, 156, 156, 169, 169, 171, 171, 173, 173, 182, 182, 191, 191, 209, 209, 227, 227, 229, 229, 234, 234, 269, 269, 272, 272, 272, 272, 275, 275, 291, 291, 293, 293, 306, 306, 316, 316, 318, 318, 325, 325, 340, 340, 354, 354, 360, 360, 363, 363, 365, 365, 372, 372, 398, 398, 412, 412, 414, 414, 423, 423, 426, 426, 444, 444, 501, 501, 507, 507, 746, 746, 748, 748, 755, 755, 755, 755, 792, 792, 797, 797, 851, 851, 860, 860, 886, 886, 895, 895, 948, 948, 964, 964, 1014, 1014, 1056, 1056], "q = (0, 0, 1/2)": [48, 48, 66, 66, 69, 69, 76, 76, 86, 86, 88, 88, 93, 93, 98, 98, 104, 104, 107, 107, 109, 109, 114, 114, 119, 119, 125, 125, 127, 127, 137, 137, 144, 144, 145, 145, 161, 161, 163, 163, 164, 164, 165, 165, 168, 168, 175, 175, 185, 185, 196, 196, 208, 208, 219, 219, 268, 268, 271, 271, 276, 276, 277, 277, 301, 301, 306, 306, 311, 311, 316, 316, 326, 326, 334, 334, 344, 344, 351, 351, 359, 359, 368, 368, 393, 393, 398, 398, 399, 399, 401, 401, 411, 411, 414, 414, 429, 429, 439, 439, 479, 479, 484, 484, 753, 753, 753, 753, 793, 793, 795, 795, 799, 799, 821, 821, 855, 855, 872, 872, 886, 886, 892, 892, 949, 949, 966, 966, 1014, 1014, 1023, 1023], "q = (1/2, 0, 1/2)": [58, 58, 66, 66, 68, 68, 68, 68, 88, 88, 89, 89, 93, 93, 98, 98, 102, 102, 106, 106, 109, 109, 118, 118, 119, 119, 123, 123, 128, 128, 137, 137, 143, 143, 146, 146, 161, 161, 162, 162, 162, 162, 167, 167, 169, 169, 174, 174, 185, 185, 196, 196, 208, 208, 219, 219, 268, 268, 271, 271, 276, 276, 277, 277, 304, 304, 306, 306, 307, 307, 315, 315, 330, 330, 332, 332, 344, 344, 351, 351, 359, 359, 368, 368, 394, 394, 398, 398, 398, 398, 401, 401, 411, 411, 414, 414, 429, 429, 439, 439, 479, 479, 485, 485, 753, 753, 753, 753, 793, 793, 795, 795, 802, 802, 818, 818, 856, 856, 867, 867, 885, 885, 891, 891, 950, 950, 969, 969, 1017, 1017, 1020, 1020], "q = (0, 1/2, 0)": [59, 59, 75, 75, 81, 81, 86, 86, 87, 87, 90, 90, 98, 98, 100, 100, 110, 110, 115, 115, 124, 124, 128, 128, 130, 130, 141, 141, 144, 144, 145, 145, 148, 148, 154, 154, 163, 163, 163, 163, 200, 200, 202, 202, 213, 213, 213, 213, 217, 217, 220, 220, 221, 221, 225, 225, 233, 233, 234, 234, 272, 272, 272, 272, 298, 298, 299, 299, 324, 324, 325, 325, 334, 334, 335, 335, 343, 343, 345, 345, 349, 349, 351, 351, 366, 366, 367, 367, 390, 390, 392, 392, 408, 408, 415, 415, 435, 435, 436, 436, 495, 495, 495, 495, 725, 725, 725, 725, 800, 800, 801, 801, 829, 829, 829, 829, 856, 856, 857, 857, 891, 891, 903, 903, 948, 948, 952, 952, 1010, 1010, 1015, 1015], "q = (0, 1/2, 1/2)": [64, 64, 70, 70, 81, 81, 83, 83, 85, 85, 86, 86, 95, 95, 97, 97, 98, 98, 103, 103, 114, 114, 122, 122, 123, 123, 130, 130, 138, 138, 143, 143, 145, 145, 153, 153, 165, 165, 169, 169, 199, 199, 201, 201, 204, 204, 204, 204, 221, 221, 222, 222, 257, 257, 258, 258, 260, 260, 261, 261, 267, 267, 268, 268, 281, 281, 283, 283, 301, 301, 302, 302, 329, 329, 332, 332, 340, 340, 347, 347, 362, 362, 369, 369, 386, 386, 388, 388, 389, 389, 393, 393, 412, 412, 413, 413, 430, 430, 435, 435, 470, 470, 470, 470, 750, 750, 751, 751, 803, 803, 806, 806, 818, 818, 818, 818, 868, 868, 869, 869, 887, 887, 893, 893, 949, 949, 953, 953, 1009, 1009, 1012, 1012], "q = (1/2, 1/2, 1/2)": [67, 67, 67, 67, 83, 83, 83, 83, 88, 88, 88, 88, 96, 96, 96, 96, 98, 98, 98, 98, 116, 116, 116, 116, 127, 127, 127, 127, 140, 140, 140, 140, 150, 150, 150, 150, 167, 167, 167, 167, 200, 200, 200, 200, 204, 204, 204, 204, 222, 222, 222, 222, 258, 258, 258, 258, 260, 260, 260, 260, 268, 268, 268, 268, 282, 282, 282, 282, 302, 302, 302, 302, 331, 331, 331, 331, 343, 343, 343, 343, 366, 366, 366, 366, 386, 386, 386, 386, 391, 391, 391, 391, 412, 412, 412, 412, 433, 433, 433, 433, 470, 470, 470, 470, 750, 750, 750, 750, 804, 804, 804, 804, 818, 818, 818, 818, 868, 868, 868, 868, 890, 890, 890, 890, 951, 951, 951, 951, 1010, 1010, 1010, 1010], "q = (1/2, 1/2, 0)": [69, 69, 69, 69, 81, 81, 81, 81, 90, 90, 90, 90, 100, 100, 100, 100, 111, 111, 111, 111, 127, 127, 127, 127, 135, 135, 135, 135, 145, 145, 145, 145, 152, 152, 152, 152, 163, 163, 163, 163, 201, 201, 201, 201, 213, 213, 213, 213, 218, 218, 218, 218, 223, 223, 223, 223, 234, 234, 234, 234, 272, 272, 272, 272, 298, 298, 298, 298, 324, 324, 324, 324, 334, 334, 334, 334, 345, 345, 345, 345, 349, 349, 349, 349, 367, 367, 367, 367, 391, 391, 391, 391, 412, 412, 412, 412, 436, 436, 436, 436, 495, 495, 495, 495, 725, 725, 725, 725, 800, 800, 800, 800, 829, 829, 829, 829, 856, 856, 856, 856, 897, 897, 897, 897, 950, 950, 950, 950, 1013, 1013, 1013, 1013]}, "dispersion_cm-1": {"(ζ, 0, 0)": {"ζ = 0": [0, 0, 0, 37, 40, 43, 54, 65, 68, 77, 87, 95, 96, 97, 98, 98, 98, "…", 965, 1014, 1015, 1056, 1062], "ζ = 1/4*": [10, 11, 29, 32, 32, 51, 57, 63, 67, 76, 82, 85, 95, 96, 96, "…", 965, 1014, 1015, 1055, 1059], "ζ = 1/2": [21, 21, 22, 22, 56, 56, 58, 58, 63, 63, 81, 81, 96, 96, 97, 97, 99, 99, 110, 110, 111, 111, 116, 116, 120, 120, 120, 120, 124, 124, "…", 895, 895, 949, 949, 964, 964, 1014, 1014, 1056, 1056]}, "(0, ζ, 0)": {"ζ = 0": [0, 0, 0, 37, 40, 43, 52, 65, 68, 77, 87, 95, 96, 97, 97, 98, 99, "…", 963, 1014, 1015, 1017, 1056], "ζ = 1/4*": [28, 52, 62, 72, 72, 73, 78, 79, 86, 87, 88, 90, 91, 93, 98, "…", 960, 1012, 1013, 1013, 1036], "ζ = 1/2": [59, 59, 75, 75, 81, 81, 86, 86, 87, 87, 90, 90, 98, 98, 100, 100, 110, 110, 115, 115, 124, 124, 128, 128, 130, 130, 141, 141, 144, 144, "…", 903, 903, 948, 948, 952, 952, 1010, 1010, 1015, 1015]}, "(0, 0, ζ)": {"ζ = 0": [0, 0, 0, 37, 40, 43, 52, 65, 68, 81, 87, 95, 96, 97, 97, 98, 98, "…", 963, 1014, 1015, 1017, 1056], "ζ = 1/4*": [23, 38, 53, 59, 60, 64, 72, 75, 75, 87, 89, 90, 91, 93, 95, "…", 965, 1014, 1015, 1015, 1043], "ζ = 1/2": [48, 48, 66, 66, 69, 69, 76, 76, 86, 86, 88, 88, 93, 93, 98, 98, 104, 104, 107, 107, 109, 109, 114, 114, 119, 119, 125, 125, 127, 127, "…", 892, 892, 949, 949, 966, 966, 1014, 1014, 1023, 1023]}}, "density_of_states": {"bin_width_cm-1": 100, "percent_of_modes": [12, 24, 15, 19, 10, 0, 0, 6, 9, 3, 3]}, "mean_frequency_cm-1": 372, "mean_frequency_by_element_cm-1": {"Ba": 96, "Cu": 205, "V": 416, "O": 423}, "debye_temperature_of_the_mean_frequency_K": 714, "widest_gap_cm-1": 217, "branch_groups": [{"branches": 100, "range_cm-1": [0, 447], "kinetic_energy_percent": {"O": 61, "V": 16, "Ba": 12, "Cu": 12}}, {"branches": 4, "range_cm-1": [470, 508], "kinetic_energy_percent": {"V": 52, "O": 48}}, {"branches": 20, "range_cm-1": [725, 910], "kinetic_energy_percent": {"O": 77, "V": 23}}, {"branches": 4, "range_cm-1": [946, 969], "kinetic_energy_percent": {"O": 77, "V": 23}}, {"branches": 4, "range_cm-1": [1009, 1062], "kinetic_energy_percent": {"O": 76, "V": 24}}], "zero_point_energy_meV_per_atom": 69.2, "vibrational_free_energy_meV_per_atom": {"50 K": 69, "100 K": 67, "200 K": 56, "298 K": 37, "600 K": -56, "1000 K": -233}, "vibrational_entropy_J_per_K_mol_atoms": {"50 K": 1.8, "100 K": 6.3, "200 K": 14.9, "298 K": 21.7, "600 K": 36.4, "1000 K": 48.4}, "isochoric_heat_capacity_J_per_K_mol_atoms": {"50 K": 3.9, "100 K": 9.3, "200 K": 15.5, "298 K": 18.7, "600 K": 22.7, "1000 K": 24.1}, "isochoric_specific_heat_at_298_K_J_per_g_K": 0.497, "mean_on_site_force_constant_N_per_m": {"Ba": 89, "Cu": 194, "V": 784, "O": 245}, "rms_displacement_along_one_axis_at_298_K_Å": {"Ba": 0.091, "Cu": 0.08, "V": 0.077, "O": 0.111}, "rms_displacement_along_one_axis_at_0_K_Å": {"Ba": 0.038, "Cu": 0.041, "V": 0.039, "O": 0.064}, "rms_displacement_by_axis_at_298_K_Å": {"Ba": {"a": 0.095, "b": 0.089, "c": 0.09}, "Cu": {"a": 0.092, "b": 0.071, "c": 0.077}, "V": {"a": 0.086, "b": 0.075, "c": 0.07}, "O": {"a": 0.114, "b": 0.109, "c": 0.109}}}, "structure": {"cell": {"a": 15.068, "b": 5.494, "c": 7.483}, "sites": [["Ba", "4c", 0.2009, 0.25, 0.1171], ["Cu", "4c", 0.1328, 0.25, 0.6143], ["V", "4c", 0.3941, 0.25, 0.8568], ["V", "4c", 0.4097, 0.25, 0.3862], ["O", "4c", 0.0174, 0.25, 0.1396], ["O", "4c", 0.374, 0.25, 0.6185], ["O", "4c", 0.4965, 0.25, 0.9192], ["O", "8d", 0.142, 0.4995, 0.7976], ["O", "8d", 0.1622, 0.4996, 0.4372]], "relaxed_in": "r²SCAN", "starting_structure": "a measured one from the Crystallography Open Database"}, "ground_state": {"method": "r²SCAN", "program": "dft", "energy_above_hull_meV_per_atom": 0, "magnetic_order": "ferromagnetic", "kind_of_order_is_decided_in_this_method": false}, "notes_on_the_results": {"notes": ["For the interpolation, each force constant, apart from the dipoles' part, which is summed by Ewald's method, is shared among its pair's periodic images, with weights that fall as the seventh power of their distance, and the shares are then adjusted to meet Born and Huang's conditions of rotational invariance and zero stress. That leaves the modes at the superlattice's own wavevectors as they were calculated.", "The zone's boundary is listed only where a wave doubles the cell. The softest mode there has 33% of its kinetic energy on Ba, 27% on O, 25% on V and 15% on Cu, and moves the atoms mostly along b.", "The forces are those of its calculated ferromagnetic order at 0 K.", "The dispersion's lines are in the reciprocal axes of the conventional cell, and run from Γ up to the wave that doubles the primitive cell. A point with * is interpolated, which is least sure for the lowest branches, and can make a real mode imaginary, or an imaginary one real. At ζ = 0 the longitudinal modes have their shift for that direction. Only the lowest and the highest modes are listed, and … stands for the rest.", "The remaining notes are on the crystal's structure and ground state.", "The magnetic order is undecided, since the lowest states are too close to rank with confidence.", "Without a U, the gap in r²SCAN of a compound with moments on an open d shell can be several times too narrow."]}, "run_times": {"this_property": ["r²SCAN single point, 169 runs (spin-polarised): from 72 s (44 atoms, 64 k-points) to 7.1 min (88 atoms, 32 k-points) on 16 vCPUs (AMD EPYC), summing to 13 h.", "PBEsol+U single point, 2 runs (44 atoms, 18 k-points, spin-polarised): 60 to 79 s each on 4 vCPUs (AMD EPYC).", "PBEsol+U single point (44 atoms, 64 k-points, spin-polarised): 58 s on 16 vCPUs (AMD EPYC).", "PBEsol+U search for the lowest filling of the orbitals (44 atoms, 6 k-points, spin-polarised, light settings): 2.3 min on 4 vCPUs (AMD EPYC).", "PBEsol+U relaxation (44 atoms, 18 k-points, spin-polarised, 6 steps): 46 s on 16 vCPUs (AMD EPYC).", "PBEsol+U single point with band energies, 2 runs (44 atoms, 64 k-points, spin-polarised): 50 s (bands at 11 k-points) and 94 s (bands at 36 k-points) on 16 vCPUs (AMD EPYC).", "PBEsol+U DFPT permittivity and Born charges with their ground state (44 atoms, 24 k-points, spin-polarised): 41 min on 16 vCPUs (AMD EPYC).", "phonopy, phonon spectrum and thermal properties from given force constants (44 atoms): 9 s on 4 vCPUs (AMD EPYC).", "phonopy, phonon spectrum and thermal properties from given force constants (44 atoms): 2.1 min on 1 vCPU (Intel Xeon).", "phonopy, phonon density of states from given force constants (44 atoms): 18 s on 1 vCPU (Intel Xeon).", "phonopy, phonon dispersion from given force constants (44 atoms): 4 s on 1 vCPU (Intel Xeon).", "Together these used 216 vCPU-hours."]}}